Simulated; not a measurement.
{"formula": "YbNiB4", "space_group": "Pbam", "property": "electric field gradients and quadrupole couplings", "method": {"name": "r²SCAN", "program": "our DFT code", "known_error": "In our tests on 74 crystals, none a known magnet or with a U, 83 quadrupole couplings lay typically 10% from the measured ones, but small ones can be far off, and in four salts with nearly degenerate d orbitals Fe's Mössbauer splittings were mostly 1.6 to 3 times too large."}, "notes": ["The gradients are for atoms at rest. Vzz is the tensor's principal value of largest size. A coupling is the size of eQVzz/h, for the isotope's tabulated quadrupole moment Q (Stone, IAEA, INDC(NDS)-0833, 2021). A site's number counts its element's sites in the structure's order.", "Spin–orbit coupling is left out, which can move the gradients at and beside Yb. In our tests it moved some heavy elements' by next to nothing, and Bi's in Bi₂Se₃ by over half.", "The gradient at Ni is less sure than the known error says. In our repeats of gradients over 0.3 × 10²¹ V/m² that passed our other checks, our DFT code's and VASP's sizes differed by over a quarter at 17 of 48 sites of Ni and 12 of 44 of Ir, against 4% of all others.", "The gradients are those of the magnetic state, whose order, uneven filling of the orbitals or slight distortion can give a site a gradient or an asymmetry that the structure's symmetry forbids. Where it makes a site's atoms differ, the largest is given. An NQR line leaves out the hyperfine field of that order, which would split it.", "The remaining notes are on the crystal's structure and ground state.", "A real form can lie above another if it is made at high pressure or temperature. DFT can also misrank two forms, as r²SCAN puts rutile above anatase, and hcp Co above bcc.", "r²SCAN binds trivalent Yb too weakly, by about 0.6 eV for each Yb atom beyond its usual error, and divalent YbCl₂ by 0.4, in our tests against measurement. It also puts Yb's filled 4f levels too high, which narrows the gap of a compound of divalent Yb or closes it."], "caution": "Some of these results are doubtful; see the notes after them.", "values": {"sites": {"Yb": {"Vzz_1e21_V_per_m2": null}, "Ni": {"Vzz_1e21_V_per_m2": 4.14, "asymmetry": 0.22, "isotope": "61Ni", "quadrupole_coupling_size_MHz": 16.2, "highest_NQR_line_MHz": 8.18}, "B1": {"Vzz_1e21_V_per_m2": 1.07, "asymmetry": 0.57, "Vzz_axis": "along c", "isotope": "11B", "quadrupole_coupling_size_MHz": 1.05, "highest_NQR_line_MHz": 0.553}, "B2": {"Vzz_1e21_V_per_m2": 1.38, "asymmetry": 0.12, "Vzz_axis": "along c", "isotope": "11B", "quadrupole_coupling_size_MHz": 1.35, "highest_NQR_line_MHz": 0.679}, "B3": {"Vzz_1e21_V_per_m2": 1.13, "asymmetry": 0.4, "Vzz_axis": "along c", "isotope": "11B", "quadrupole_coupling_size_MHz": 1.11, "highest_NQR_line_MHz": 0.568}, "B4": {"Vzz_1e21_V_per_m2": 0.95, "asymmetry": 0.27, "Vzz_axis": "along c", "isotope": "11B", "quadrupole_coupling_size_MHz": 0.928, "highest_NQR_line_MHz": 0.469}}}, "structure": {"cell": {"a": 5.875, "b": 11.383, "c": 3.338}, "sites": [["Yb", "4g", 0.1279, 0.1502, 0], ["Ni", "4g", 0.1337, 0.4123, 0], ["B", "4h", 0.0225, 0.6914, 0.5], ["B", "4h", 0.113, 0.5472, 0.5], ["B", "4h", 0.1377, 0.9675, 0.5], ["B", "4h", 0.2161, 0.8155, 0.5]], "relaxed_in": "r²SCAN", "starting_structure": "a measured one from the Crystallography Open Database"}, "ground_state": {"method": "r²SCAN", "program": "our DFT code", "energy_above_hull_meV_per_atom": 30, "magnetic_order": "antiferromagnetic"}, "notes_on_the_results": {"notes": ["In 10²¹ V/m², Vzz comes out as +3.39 (asymmetry 0.13) at Yb. That isn't given as a value, since the f shell may be partly filled, and this calculation can't be relied on for which of its orbitals are filled.", "By Löwdin's projections, B1's p orbital along the axis of Vzz holds 0.82 electrons, and the two across it 0.87 each on average; B2's p orbital along the axis of Vzz holds 0.83 electrons, and the two across it 0.89 each on average; B3's p orbital along the axis of Vzz holds 0.82 electrons, and the two across it 0.87 each on average. These counts move charge from anions to cations, so they compare only between sites with like neighbours, and to about 0.03 electron. In our tests an imbalance of under 0.2 electron followed the gradient poorly.", "At Ni, a coarser mesh of k-points may change the gradient by up to a quarter, or by 0.04 × 10²¹ V/m² where it is small.", "The remaining notes are on the crystal's structure and ground state.", "The crystal lies 30 meV per atom above another structure of this formula, one built by analogy with a form of ErNiB₄, in space group I4/mmm.", "Only some starts reach its moments, and DFT often gives such a metal moments that the real one lacks, so this one's may not be real.", "Spin–orbit coupling takes the ground state's density of states at the Fermi level from 0.34 to 0.54 per eV per atom. So large a change may come from a sharp peak, and is then unreliable.", "Spin–orbit coupling takes the ground state's largest spin moment from 0.38 to 0.17 μB."]}, "run_times": {"this_property": ["Our DFT code, r²SCAN single point with electric field gradients, 2 runs (48 atoms, spin-polarised): 1.8 min (120 k-points) and 2.8 min (252 k-points) on 16 vCPUs (AMD EPYC).", "Our DFT code, r²SCAN single point (48 atoms, 216 k-points, spin-polarised): 2.6 min on 16 vCPUs (AMD EPYC).", "Together these used 1.9 vCPU-hours."]}}